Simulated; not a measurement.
{"formula": "Fe5Ni", "space_group": "Cmmm", "property": "relaxed structure and formation energy", "method": {"name": "r²SCAN", "program": "dft", "known_error": "On magnetic metals in our tests, it missed measured formation enthalpies by 0.08 eV per atom and volumes by 2% on average. Its competing phases and elements may have used one too. Put on one zero, their energies agreed within 0.13 meV per atom in nine of ten, but about one magnetic run in fifty ended in another state."}, "notes": ["A learned potential took the relaxation's first steps, and DFT finished it. No distortion of lower symmetry was looked for, except any that an order of spins or orbitals brings, so the crystal may be unstable against one.", "The hull is built from a list of measured and predicted phases of these elements, in the same method. Most of those were relaxed by a learned potential and then loosely by DFT, which in a few left the potential's cell as it was.", "In our tests the cohesive energies of 22 transition metals missed by 0.4 eV per atom on average, and a compound carries its elements' errors in proportion.", "The states at the Fermi level are averaged over about 0.1 eV.", "A label such as Fe1 counts that element's sites, in the structure's order.", "The formation energy is relative to ferromagnetic bcc Fe and ferromagnetic fcc Ni.", "Our list of phases has no other structure of this formula, so none was compared.", "r²SCAN puts the magnetic metals Cr, Fe and Co too low in energy beside many of their compounds, so one that has been made can seem unstable, most of all where that element is among its competing phases. In our tests, the formation energies of CoSb, Co₂P, Zr₂Co, HfCo₂, FeGe, FeSi and Cr₃Si lay about 0.1 to 0.2 eV per atom above measured ones, but those of Pt's alloys with Cr or Fe (CrPt₃, FePt, FePt₃ and Fe₃Pt) lay about as far below.", "r²SCAN can give a metal moments that are too large, or that the real one lacks, and can choose the wrong order."], "values": {"formation_energy_eV_per_atom": -0.045, "energy_above_hull_meV_per_atom": 8, "cohesive_energy_eV_per_atom": 4.71, "band_gap_eV": 0.0, "states_at_fermi_level_per_eV_per_atom": 0.52, "unenhanced_sommerfeld_coefficient_mJ_per_K2_per_mol_of_atoms": 1.23, "density_g_per_cm3": 8.05, "volume_Å3_per_atom": 11.62, "magnetic_order": "ferromagnetic", "kind_of_order_is_decided_in_this_method": true, "net_moment_μB_per_formula_unit": 14.61, "dimensions_of_bonding": 3, "is_polar": false, "nearest_neighbours_Å": {"Fe–Fe": 2.47, "Fe–Ni": 2.47}, "neighbours": {"Fe1": "4 Ni at 2.47 Å and 10 Fe (4 at 2.48, 4 at 2.84 and 2 at 2.87 Å)", "Fe2": "12 Fe (8 at 2.47 to 2.48 and 4 at 2.85 to 2.87 Å) and 2 Ni at 2.84 Å", "Fe3": "12 Fe (6 at 2.47 to 2.49 and 6 at 2.84 to 2.87 Å) and 2 Ni at 2.47 Å", "Ni": "12 Fe (8 at 2.47 and 4 at 2.84 Å) and 2 Ni at 2.87 Å"}, "lowest_mixture_of_other_formulas": [{"formula": "Fe8Ni", "space_group": "I4/mmm", "share_of_atoms": 0.857, "formation_energy_eV_per_atom": -0.044, "structure_is_from": "Alexandria"}, {"formula": "FeNi", "space_group": "P4/mmm", "share_of_atoms": 0.143, "formation_energy_eV_per_atom": -0.105, "structure_is_from": "the Materials Project"}], "energy_above_that_mixture_meV_per_atom": 8}, "structure": {"cell": {"a": 2.873, "b": 12.098, "c": 4.013}, "sites": [["Fe", "2a", 0, 0, 0], ["Fe", "4i", 0, 0.3334, 0], ["Fe", "4j", 0, 0.1662, 0.5], ["Ni", "2c", 0.5, 0, 0.5]], "relaxed_in": "r²SCAN", "before_relaxation": {"source": "a calculated one from the Alexandria database", "space_group": "Cmmm", "cell": {"a": 2.898, "b": 12.034, "c": 4.01}, "sites": [["Fe", "2a", 0, 0, 0], ["Fe", "4i", 0, 0.3339, 0], ["Fe", "4j", 0, 0.1671, 0.5], ["Ni", "2c", 0.5, 0, 0.5]]}}, "notes_on_the_results": {"notes": ["The relaxed crystal is itself among the listed phases, one from Alexandria."]}, "run_times": {"relaxation_and_ground_state": ["The learned potential PET-OMat, first guess at the structure, which DFT may not use (6 atoms): 12 s on 4 vCPUs (AMD EPYC).", "r²SCAN single point, 11 runs (6 atoms): from 8 s (120 k-points, spin-polarised) to 31 s (756 k-points, spin-polarised, light settings) on 4 vCPUs (AMD EPYC), summing to 3.0 min.", "r²SCAN single point, 22 runs (12 atoms, spin-polarised): from 7 s (378 k-points, light settings) to 24 s (624 k-points) on 16 vCPUs (AMD EPYC), summing to 4.8 min.", "r²SCAN relaxation, 4 runs (spin-polarised): from 10 s (6 atoms, 576 k-points, 5 steps) to 29 s (12 atoms, 280 k-points, 8 steps) on 16 vCPUs (AMD EPYC), summing to 69 s.", "r²SCAN single point (6 atoms, 756 k-points, spin-polarised, light settings): 47 s on 4 vCPUs (AMD EPYC).", "r²SCAN single point with band energies (6 atoms, 1,296 k-points, bands at 491 k-points, spin-polarised): 15 s on 16 vCPUs (AMD EPYC).", "Together these used 1.9 vCPU-hours."]}}